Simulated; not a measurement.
{"material": "amorphous SiO₂/largely crystalline HfO₂ with an oxide layer of 50% In and 50% Th", "family": "dipole layers between amorphous silica and largely crystalline hafnia", "design": {"dopant": "Th", "codopant": "In", "share": 50}, "added_cations_1e14_per_cm2": {"In": 3.63, "Th": 3.63}, "method": "Learned potentials made this structure. NEP89 quenched the two films, and PET-MAD relaxed them, and then, with every mass set to 25 u, melted the middle of the stack at 5000 K, held it at 3200 K for 4.5 ps, cooled it to 1400 K in 9 ps and then to 100 K, and relaxed it. r²SCAN at 500 eV (PAW, Γ point, dipole correction) then relaxed it for up to 12 steps, towards 0.12 eV/Å. Atoms tagged 0 stayed where the potentials put them, and those tagged 2 moved as one body. The undoped stacks' and crystalline oxides' values were calculated beforehand in the DFT code, with the same PAW files. A threshold shift is the vacuum step of a blank, which is the same stack with a layer of HfO₂, less this stack's.", "check_against_measurements": "This method missed its check: for six elements, differences between mean shifts were 0.32 V off, where 0.25 was allowed and predicting no change gives 0.44. That supports a large change's direction, and not its size. The other quantities are unchecked. No measured shift was compared for In. No measured shift was compared for Th.", "limits": "There is no silicon channel, gate metal or fixed charge, and the layer was put at the interface by hand. The potentials have no explicit long-range electrostatics. PET-MAD's energies favour large dipoles more than r²SCAN's do, so it probably exaggerates differences between layers. The slab's free faces can set its gap. The melt's height is fixed by an assumed volume for each oxide, which the added thickness mostly repeats.", "note": "This is one small glass. Its step scatters from glass to glass by 0.6 to 1.2 V, depending on the layer, so only the mean of many is a prediction. A state's shares are as the DFT code divides it among the atoms, and another division would give other shares.", "zero_of_the_shifts": "The blank only adds HfO₂ to HfO₂, which should shift nothing, yet its vacuum step lies 0.26 ± 0.05 V from that of the stack with no layer, for an unknown cause. So the zero of these shifts is unsure by about that much, and those from the blank were mostly more negative than the measured ones. This layer's mean shift is negative from the blank and positive from the stack with no layer, so the calculation doesn't show which way it moves a threshold.", "threshold_shift_of_all_cells_V": {"mean": -0.2, "standard_error": 0.065, "cells": 126, "mean_from_the_stack_with_no_layer": 0.063}, "r2SCAN": {"vacuum_step_hafnia_less_silica_eV": -0.877, "slab_gap_eV": 3.2, "highest_filled_state_shares": {"O": 0.89, "Si": 0.01, "Hf": 0.01, "In": 0.01, "Th": 0.08}, "lowest_empty_state_shares": {"O": 0.56, "Si": 0.03, "Hf": 0.04, "In": 0.33, "Th": 0.03}, "threshold_shift_V": -0.748, "largest_force_left_eV_per_angstrom": 0.104, "dopants": {"In": {"effective_coordination_number": 4.48, "oxygen_bond_angstrom": 2.114, "share_of_its_oxygens_on_Si": 0.44, "share_of_its_oxygens_on_Hf": 0.69}, "Th": {"effective_coordination_number": 5.2, "oxygen_bond_angstrom": 2.299, "share_of_its_oxygens_on_Si": 0.45, "share_of_its_oxygens_on_Hf": 0.45}}, "Si_O_Si_bridges": 40, "oxygens_on_one_Si": 15, "O_O_bonds": 0}, "structure_from_the_learned_potentials": {"cell_angstrom": [10.5, 10.5, 30.0], "elements": "O Si O O O O O O O O O O O Si Si Si O O Si Si O O O O Si Si O Si Si O Si O Si O O O O Si O Si Si O O O Si O O O O O Si O O O O O O O Si O Si O Si O O Si Si Si Si O O O O Hf O O O Hf O O O Hf O O Hf O O Hf Hf O O Hf O O O O Hf O O O O Hf Hf O Hf O Hf Hf O Hf O O O Hf O O Hf O O Hf O O O Hf Hf O Hf O O O O Hf Hf O O Hf O O O O O Hf O O O O In O Th In O Th O O O In Th O O O O O Th O O In", "tags": "1001100011101111001100100000111001101100011111010110100111100001110011001211212221112211222111111221212222212112122211212211211122122112211122211111111111111111111111", "positions_angstrom": [[7.394, 9.053, 12.15], [8.002, 7.991, 6.311], [7.133, 3.147, 7.682], [8.005, 6.457, 9.658], [9.43, 7.328, 12.676], [8.863, 3.274, 5.774], [6.727, 7.056, 5.924], [1.797, 2.548, 8.761], [9.912, 9.863, 12.43], [5.74, 5.314, 13.451], [1.329, 6.331, 10.986], [3.029, 1.208, 6.847], [1.965, 4.141, 16.227], [6.049, 9.923, 12.26], [10.131, 0.811, 11.818], [3.461, 2.896, 12.439], [7.755, 9.486, 5.649], [6.931, 1.698, 5.425], [5.834, 4.607, 12.038], [3.8, 8.026, 16.764], [6.109, 5.636, 8.057], [7.339, 0.576, 7.785], [0.154, 0.827, 10.266], [2.779, 5.827, 8.663], [5.842, 5.8, 6.47], [6.678, 1.872, 8.552], [9.803, 2.257, 8.23], [6.895, 0.259, 6.227], [4.536, 8.855, 9.705], [3.82, 2.872, 14.022], [2.324, 6.72, 9.899], [10.271, 7.116, 8.442], [10.006, 3.238, 6.911], [7.706, 8.034, 18.415], [7.143, 3.614, 12.116], [5.298, 10.439, 6.229], [5.868, 5.624, 10.775], [7.288, 2.095, 11.633], [10.113, 4.796, 7.357], [2.876, 5.554, 7.063], [8.895, 7.682, 9.1], [7.128, 2.004, 10.046], [8.759, 1.633, 12.025], [4.998, 9.626, 11.048], [8.965, 8.63, 11.93], [9.56, 9.141, 19.667], [8.03, 8.326, 7.896], [2.102, 3.789, 12.216], [1.516, 6.285, 6.478], [1.964, 8.885, 13.155], [6.621, 1.69, 16.523], [4.183, 9.732, 8.394], [6.291, 1.024, 12.306], [0.881, 2.665, 6.262], [4.234, 6.1, 6.339], [9.204, 8.671, 10.304], [0.381, 9.54, 17.412], [3.143, 8.061, 10.046], [0.567, 3.319, 12.251], [3.01, 3.944, 6.869], [10.464, 6.344, 7.018], [6.355, 4.455, 5.655], [4.367, 0.51, 7.432], [0.074, 3.341, 10.67], [0.645, 1.706, 12.725], [6.406, 6.35, 9.47], [2.219, 2.569, 7.181], [7.271, 3.165, 6.069], [0.352, 2.253, 9.489], [5.681, 7.794, 9.358], [9.401, 7.14, 6.012], [5.075, 1.674, 8.335], [7.316, 7.51, 20.943], [9.151, 10.15, 24.147], [3.299, 4.516, 20.515], [2.288, 1.497, 18.362], [5.651, 8.686, 22.754], [0.784, 5.664, 16.994], [2.151, 0.909, 22.567], [2.152, 3.435, 22.755], [7.402, 0.944, 24.523], [3.541, 0.24, 17.272], [10.117, 2.079, 15.676], [9.427, 5.122, 16.114], [7.4, 7.568, 23.043], [3.899, 6.194, 24.515], [0.178, 3.646, 18.153], [1.138, 2.422, 16.768], [2.152, 10.152, 24.148], [3.902, 9.002, 24.575], [9.149, 0.904, 22.564], [5.824, 1.656, 20.035], [5.567, 6.244, 19.069], [5.201, 0.886, 16.159], [0.201, 4.603, 20.694], [8.355, 5.006, 19.369], [9.559, 3.349, 19.73], [3.901, 0.944, 24.518], [2.151, 8.685, 22.756], [4.782, 0.277, 18.911], [5.652, 6.161, 22.562], [2.155, 1.178, 20.376], [3.901, 2.319, 23.048], [9.151, 3.43, 22.759], [5.651, 4.903, 24.144], [7.398, 3.754, 24.574], [3.9, 7.57, 23.045], [8.965, 9.679, 17.645], [7.4, 9.002, 24.57], [1.774, 5.714, 20.546], [3.985, 7.275, 20.921], [0.402, 3.751, 24.574], [5.816, 3.714, 19.979], [5.652, 10.153, 24.147], [9.153, 8.681, 22.756], [0.398, 6.192, 24.524], [8.886, 0.364, 20.549], [3.967, 1.898, 20.921], [9.154, 6.154, 22.563], [1.084, 8.449, 18.939], [2.145, 6.158, 22.565], [3.902, 3.753, 24.573], [6.489, 5.454, 16.418], [8.951, 6.955, 19.939], [0.401, 7.564, 23.049], [3.552, 6.504, 16.518], [4.998, 5.38, 20.738], [0.284, 1.908, 20.84], [0.402, 9.001, 24.575], [7.4, 6.195, 24.515], [7.602, 0.385, 16.607], [2.151, 4.902, 24.147], [7.4, 2.317, 23.049], [9.22, 1.106, 18.762], [0.396, 7.357, 20.787], [0.402, 2.316, 23.048], [5.651, 3.436, 22.753], [6.992, 10.336, 20.207], [7.062, 2.759, 15.408], [9.945, 6.967, 18.099], [5.654, 0.91, 22.566], [9.151, 4.901, 24.147], [0.399, 0.942, 24.519], [1.824, 9.822, 20.162], [3.038, 5.925, 13.796], [8.251, 8.588, 15.838], [6.593, 4.532, 18.221], [7.792, 2.215, 20.807], [2.969, 0.09, 13.794], [8.163, 6.698, 16.6], [0.881, 6.964, 15.597], [4.294, 4.858, 15.106], [2.405, 1.117, 15.819], [10.17, 4.193, 13.263], [3.45, 9.222, 15.71], [6.376, 9.451, 15.512], [1.078, 6.811, 13.402], [5.388, 8.42, 17.059], [3.092, 8.757, 18.09], [1.818, 6.457, 18.684], [6.456, 2.37, 18.0], [5.348, 9.603, 13.701], [5.648, 8.489, 19.527], [3.27, 1.358, 12.004], [4.61, 3.641, 11.587], [8.944, 3.523, 14.871]]}, "structure_after_r2SCAN": {"cell_angstrom": [10.5, 10.5, 30.0], "elements": "O Si O O O O O O O O O O O Si Si Si O O Si Si O O O O Si Si O Si Si O Si O Si O O O O Si O Si Si O O O Si O O O O O Si O O O O O O O Si O Si O Si O O Si Si Si Si O O O O Hf O O O Hf O O O Hf O O Hf O O Hf Hf O O Hf O O O O Hf O O O O Hf Hf O Hf O Hf Hf O Hf O O O Hf O O Hf O O Hf O O O Hf Hf O Hf O O O O Hf Hf O O Hf O O O O O Hf O O O O In O Th In O Th O O O In Th O O O O O Th O O In", "tags": "1001100011101111001100100000111001101100011111010110100111100001110011001211212221112211222111111221212222212112122211212211211122122112211122211111111111111111111111", "positions_angstrom": [[7.341, 9.127, 12.15], [8.002, 7.991, 6.311], [7.133, 3.147, 7.682], [8.014, 6.445, 9.647], [9.319, 7.354, 12.666], [8.863, 3.274, 5.774], [6.727, 7.056, 5.924], [1.797, 2.548, 8.761], [9.863, 9.894, 12.426], [5.663, 5.328, 13.418], [1.324, 6.306, 10.973], [3.029, 1.208, 6.847], [1.8, 4.176, 16.163], [5.988, 9.994, 12.244], [10.11, 0.83, 11.804], [3.499, 2.83, 12.356], [7.755, 9.486, 5.649], [6.931, 1.698, 5.425], [5.834, 4.605, 12.025], [3.609, 8.07, 16.67], [6.109, 5.636, 8.057], [7.339, 0.576, 7.785], [0.155, 0.825, 10.259], [2.779, 5.827, 8.663], [5.842, 5.8, 6.47], [6.678, 1.872, 8.552], [9.803, 2.257, 8.23], [6.895, 0.259, 6.227], [4.556, 8.857, 9.694], [3.755, 2.861, 13.951], [2.359, 6.698, 9.926], [10.271, 7.116, 8.442], [10.006, 3.238, 6.911], [7.481, 8.099, 18.349], [7.187, 3.659, 12.144], [5.298, 10.439, 6.229], [5.854, 5.608, 10.752], [7.29, 2.135, 11.633], [10.113, 4.796, 7.357], [2.876, 5.554, 7.063], [8.895, 7.682, 9.1], [7.127, 2.034, 10.044], [8.766, 1.683, 12.016], [5.017, 9.698, 10.978], [8.896, 8.673, 11.928], [9.343, 9.211, 19.575], [8.03, 8.326, 7.896], [2.16, 3.721, 12.038], [1.516, 6.285, 6.478], [1.879, 8.805, 13.025], [6.432, 1.768, 16.432], [4.183, 9.732, 8.394], [6.289, 1.083, 12.32], [0.881, 2.665, 6.262], [4.234, 6.1, 6.339], [9.151, 8.694, 10.3], [0.173, 9.607, 17.322], [3.186, 8.033, 10.055], [0.616, 3.33, 12.196], [3.01, 3.944, 6.869], [10.464, 6.344, 7.018], [6.355, 4.455, 5.655], [4.367, 0.51, 7.432], [0.048, 3.342, 10.642], [0.664, 1.708, 12.692], [6.415, 6.35, 9.468], [2.219, 2.569, 7.181], [7.271, 3.165, 6.069], [0.352, 2.249, 9.481], [5.706, 7.801, 9.356], [9.401, 7.14, 6.012], [5.075, 1.674, 8.335], [7.064, 7.55, 20.861], [8.882, 10.215, 24.058], [3.044, 4.58, 20.44], [2.059, 1.535, 18.265], [5.381, 8.752, 22.665], [0.6, 5.694, 16.905], [1.882, 0.974, 22.478], [1.882, 3.5, 22.667], [7.132, 1.008, 24.434], [3.341, 0.289, 17.177], [9.942, 2.126, 15.53], [9.274, 5.222, 15.917], [7.131, 7.633, 22.955], [3.63, 6.259, 24.426], [-0.077, 3.677, 18.017], [0.948, 2.461, 16.655], [1.882, 10.217, 24.06], [3.633, 9.067, 24.486], [8.88, 0.969, 22.475], [5.568, 1.708, 19.96], [5.33, 6.298, 18.991], [5.011, 0.959, 16.091], [-0.029, 4.605, 20.59], [8.134, 5.061, 19.258], [9.311, 3.38, 19.595], [3.632, 1.009, 24.43], [1.882, 8.75, 22.668], [4.547, 0.341, 18.831], [5.382, 6.226, 22.473], [1.899, 1.227, 20.276], [3.632, 2.384, 22.959], [8.882, 3.495, 22.67], [5.382, 4.968, 24.055], [7.129, 3.819, 24.485], [3.63, 7.635, 22.957], [8.757, 9.75, 17.557], [7.131, 9.067, 24.482], [1.505, 5.757, 20.464], [3.748, 7.341, 20.833], [0.133, 3.816, 24.485], [5.549, 3.762, 19.899], [5.383, 10.218, 24.058], [8.883, 8.746, 22.667], [0.129, 6.257, 24.435], [8.643, 0.425, 20.464], [3.702, 1.947, 20.835], [8.885, 6.218, 22.474], [0.87, 8.502, 18.834], [1.876, 6.223, 22.476], [3.632, 3.818, 24.484], [6.316, 5.504, 16.352], [8.707, 7.029, 19.837], [0.131, 7.63, 22.96], [3.445, 6.537, 16.438], [4.741, 5.436, 20.65], [0.015, 1.935, 20.738], [0.132, 9.066, 24.486], [7.131, 6.26, 24.426], [7.416, 0.467, 16.519], [1.881, 4.967, 24.058], [7.13, 2.382, 22.96], [8.966, 1.174, 18.673], [0.141, 7.404, 20.698], [0.132, 2.381, 22.959], [5.382, 3.501, 22.664], [6.748, 10.392, 20.147], [6.903, 2.834, 15.326], [9.719, 7.013, 18.006], [5.384, 0.975, 22.478], [8.882, 4.966, 24.058], [0.13, 1.006, 24.43], [1.62, 9.866, 20.066], [2.918, 5.868, 13.72], [8.058, 8.651, 15.785], [6.363, 4.597, 18.161], [7.546, 2.28, 20.715], [2.742, 0.081, 13.704], [7.981, 6.746, 16.516], [0.816, 7.03, 15.576], [4.175, 4.858, 15.048], [2.221, 1.16, 15.722], [10.262, 4.228, 13.219], [3.261, 9.259, 15.608], [6.197, 9.526, 15.445], [0.969, 6.781, 13.363], [5.176, 8.534, 16.999], [2.867, 8.787, 17.984], [1.587, 6.496, 18.603], [6.24, 2.442, 17.912], [5.204, 9.655, 13.628], [5.422, 8.548, 19.446], [3.306, 1.293, 11.925], [4.694, 3.555, 11.544], [8.794, 3.587, 14.727]]}, "run_times": ["melt and quench of 2 cells with the learned potential PET-MAD, 64 runs (166 atoms): 2,127 to 7,478 s each on 4 vCPUs (AMD EPYC, Intel Xeon).", "r²SCAN relaxation, 128 runs (166 atoms): 109 to 1,569 s each on 16 vCPUs (AMD EPYC, Intel Xeon).", "HSE06 single point, 4 runs (166 atoms): 486 to 1,029 s each on 16 vCPUs (AMD EPYC, Intel Xeon)."]}